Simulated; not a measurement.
{"formula": "Pd3PtBi2", "space_group": "Immm", "property": "electric field gradients and quadrupole couplings", "method": {"name": "r²SCAN", "program": "our DFT code", "known_error": "These runs use's own PAW data, which differ from the ground state's."}, "notes": ["Spin–orbit coupling is left out, which can move the gradients at and beside Pt and Bi. In our tests it moved some heavy elements' by next to nothing, and Bi's in Bi₂Se₃ by over half.", "We haven't compared a gradient at Pt with measurement, so the known error doesn't cover it."], "caution": "Some of these results are doubtful; see the notes after them.", "values": {"sites": {"Pd1": {"Vzz_1e21_V_per_m2": -5.2, "asymmetry": 0.11, "isotope": "105Pd", "quadrupole_coupling_size_MHz": 83.1, "highest_NQR_line_MHz": 24.9}, "Pd2": {"Vzz_1e21_V_per_m2": -2.39, "asymmetry": 0.89, "isotope": "105Pd", "quadrupole_coupling_size_MHz": 38.1, "highest_NQR_line_MHz": 10.3}, "Pt": {"Vzz_1e21_V_per_m2": -12.7, "asymmetry": 0.1}, "Bi": {"Vzz_1e21_V_per_m2": -14.8, "asymmetry": 0.28, "Vzz_axis": "along c (towards a neighbouring Pd)", "isotope": "209Bi", "quadrupole_coupling_size_MHz": 151, "highest_NQR_line_MHz": 25.0}}}, "structure": {"cell": {"a": 4.057, "b": 4.123, "c": 13.796}, "sites": [["Pd", "2a", 0, 0, 0], ["Pd", "4j", 0.5, 0, 0.139], ["Pt", "2c", 0.5, 0.5, 0], ["Bi", "4j", 0.5, 0, 0.3443]], "relaxed_in": "r²SCAN", "starting_structure": "a calculated one from the Alexandria database"}, "ground_state": {"method": "r²SCAN", "program": "our DFT code", "energy_above_hull_meV_per_atom": 62, "magnetic_order": "none"}, "notes_on_the_results": {"notes": ["The gradients are for atoms at rest. Vzz is the tensor's principal value of largest size. A coupling is the size of eQVzz/h, for the isotope's tabulated quadrupole moment Q (Stone, IAEA, INDC(NDS)-0833, 2021, and for Bi arXiv:2503.19488). A site's number counts its element's sites in the structure's order.", "By Löwdin's projections in our DFT code, Bi's p orbital along the axis of Vzz holds 1.08 electrons, and the two across it 1.00 each on average. These counts move charge from anions to cations, so they compare only between sites with like neighbours, and to about 0.03 electron. In our tests an imbalance of under 0.2 electron followed the gradient poorly.", "The gradient at Pd1, Pd2 and Pt is what is left of large parts that cancel. In our repeats of gradients over 0.3 × 10²¹ V/m² that passed our other checks, our DFT code's and VASP's sizes differed by over a quarter at 3 of 36 sites of Pd.", "At Pd1, Pd2 and Pt, a coarser mesh of k-points may change the gradient by up to a quarter, or by 0.04 × 10²¹ V/m² where it is small.", "Where the asymmetry is near 1, Vzz's sign and axis say little."]}, "run_times": {"this_property": ["Our DFT code, r²SCAN single point with electric field gradients (6 atoms, 3,456 k-points): 90 s on 4 vCPUs (Intel Xeon).", "Our DFT code, r²SCAN single point with electric field gradients on a coarser k-mesh as a check (6 atoms, 1,728 k-points): 85 s on 4 vCPUs (Intel Xeon).", "Our DFT code, r²SCAN single point (6 atoms, 768 k-points): 33 s on 4 vCPUs (AMD EPYC).", "Together these used 14 vCPU-minutes."]}}